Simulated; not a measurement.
{"formula": "HfSnSi2O7", "space_group": "C2", "property": "electronic permittivity and Born charges", "method": {"name": "HSE06 perturbation theory, with the ions held, on the structure from r²SCAN", "program": "dft", "known_error": "In our tests of HSE06 on 19 crystals without moments, the electronic permittivity was typically 2% from the measured one, and at worst 35% too low."}, "notes": ["The indices and the reflectance, at normal incidence, hold well below the gap and above the vibrations, and the polarisability is by Clausius and Mossotti's relation. A single permittivity is a mean over directions, and the single index and the reflectance follow from the mean electronic permittivity. The principal indices are listed lowest first, and the birefringence is their spread.", "Tensors have x along a and y in the plane of a and b, and a Born tensor is that of the atom at its site's listed position, with a row for each direction of the field. An element's sites are numbered in the structure's order.", "The structure's stability wasn't tested in HSE06.", "The values leave out spin–orbit coupling.", "The remaining notes are on the crystal's structure and ground state.", "The gap in r²SCAN is typically 20 to 30% too narrow, by our tests."], "structure": {"cell": {"a": 7.013, "b": 8.667, "c": 4.661, "beta": 100.49}, "sites": [["Hf", "2a", 0, 0, 0], ["Sn", "2a", 0, 0.3931, 0], ["Si", "4c", 0.2111, 0.6812, 0.428], ["O", "2b", 0, 0.6268, 0.5], ["O", "4c", 0.1373, 0.1926, 0.2632], ["O", "4c", 0.1808, 0.8404, 0.2381], ["O", "4c", 0.2081, 0.0447, 0.7575]], "relaxed_in": "r²SCAN", "starting_structure": "a calculated one from the Open Quantum Materials Database"}, "values": {"electronic_permittivity": 3.66, "refractive_index": 1.91, "principal_refractive_indices": [1.858, 1.921, 1.958], "birefringence": 0.1, "reflectance_below_the_gap": 0.098, "electronic_polarisability_Å3_per_formula_unit": 15.6, "electronic_permittivity_tensor": [[3.83, 0, 0.01], [0, 3.69, 0], [0.01, 0, 3.45]], "born_charges_e": [{"site": "Hf", "mean": 5.08, "tensor": [[5.74, 0, -0.2], [0, 5.22, 0], [-0.03, 0, 4.27]]}, {"site": "Sn", "mean": 3.42, "tensor": [[3.88, 0, 0.7], [0, 3.7, 0], [0.68, 0, 2.66]]}, {"site": "Si", "mean": 3.76, "tensor": [[3.59, -0.07, 0.1], [0, 3.6, 0.01], [-0.05, -0.13, 4.08]]}, {"site": "O1", "mean": -2.17, "tensor": [[-3.12, 0, 0.55], [0, -1.61, 0], [0.49, 0, -1.77]]}, {"site": "O2", "mean": -2.31, "tensor": [[-1.67, 0.09, -0.89], [0.1, -2.59, 0.23], [-0.93, 0.29, -2.65]]}, {"site": "O3", "mean": -2.3, "tensor": [[-2.23, 0.52, -0.23], [0.5, -2.71, 1.06], [-0.05, 1.0, -1.97]]}, {"site": "O4", "mean": -2.31, "tensor": [[-2.94, -0.13, 0.5], [0.06, -1.95, 0.8], [0.47, 0.79, -2.04]]}]}, "ground_state": {"method": "r²SCAN", "program": "dft", "energy_above_hull_meV_per_atom": 97, "magnetic_order": "none"}, "run_times": {"this_property": ["HSE06 single point (11 atoms, 24 k-points): 16 s on 16 vCPUs (Intel Xeon).", "HSE06 DFPT permittivity and Born charges with their ground state (11 atoms, 24 k-points, further k-points of its own for the field's response): 32 s on 16 vCPUs (AMD EPYC).", "Together these used 13 vCPU-minutes."]}}